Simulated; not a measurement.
{"formula": "NdPO4", "space_group": "P6_222", "property": "orbital make-up of the electronic states", "method": {"name": "r²SCAN, with Löwdin's projections of the states", "program": "our DFT code", "known_error": "In our tests on 61 crystals, our DFT code and VASP agreed within 0.05 eV on a centre and 1 point on a share nine times in ten, but another choice of orbitals often changes a share by 10 to 60% of itself, and typically moves a centre by 0.1 eV, or by 0.3 for an early metal's d and 0.7 for a metal's p."}, "notes": ["Our DFT code projects the states on free atoms' orbitals, made orthogonal by Löwdin's method, and our own script averages over energy, so counts and shares are approximate.", "A shell's centre is the mean energy of the middle 80% of its filled states, over all its element's atoms, and its marks are the means around their 10% and 90% points. Its count includes its share of the bonds, so a formally empty shell has one too.", "What a shell has below the lowest energy that is counted, as in the 2s bands of N, O and F, is left out, so its count can be short.", "Energies are from the valence-band top, and states are counted down to −12 eV. A shell may have gaps between its marks, so its centre is a mean and needn't be a level. Weight in a distant band can pull a mark far out, and the centre too.", "The shares of the highest filled and the lowest empty state are means over any states that are degenerate with them. Those within 0.3 eV can differ, since a flatter band nearby can outweigh that state.", "The d shell of Nd is wide enough to take in part of the neighbours' states, so its weight in the filled states can be too high.", "The remaining notes are on the crystal's structure and ground state.", "A real form can lie above another if it is made at high pressure or temperature. DFT can also misrank two forms, as r²SCAN puts rutile above anatase, and hcp Co above bcc.", "Nd is calculated as trivalent, with its 4f electrons held in the core, so their moment and levels are left out. Its PAW file is pslibrary's, regenerated with an added f projector that was set by agreement with VASP.", "The gap in r²SCAN is usually too narrow, but the 4f levels that are left out, above all Pr's and Tb's, can really lie inside a wide gap, and make the real one narrower still."], "caution": "Some of these results are doubtful; see the notes after them.", "values": {"filled_shells": {"Nd 5d": {"electrons_per_atom": 1.1, "centre_eV": -3.02, "lower_mark_eV": -5.8, "upper_mark_eV": -0.8}, "P 3p": {"electrons_per_atom": 1.0, "centre_eV": -4.71, "lower_mark_eV": -5.3, "upper_mark_eV": -3.2}, "O 2p": {"electrons_per_atom": 5.0, "centre_eV": -2.39, "lower_mark_eV": -5.5, "upper_mark_eV": -0.4}}, "shares_within_0.3_eV_of_the_valence_band_top_percent": {"O 2p": 97, "Nd 5d": 1, "the rest": 1}, "shares_within_0.3_eV_of_the_conduction_band_bottom_percent": {"Nd 5d": 48, "O 2p": 5, "P 3p": 1, "the rest": 46}, "shares_of_the_highest_filled_state_percent": {"O 2p": 99, "Nd 5d": 1, "the rest": 1}, "shares_of_the_lowest_empty_state_percent": {"Nd 5d": 32, "O 2p": 3, "the rest": 65}}, "structure": {"cell": {"a": 7.13, "c": 6.357}, "sites": [["Nd", "3c", 0.5, 0, 0], ["P", "3d", 0.5, 0, 0.5], ["O", "12k", 0.137, 0.4464, 0.3152]], "relaxed_in": "r²SCAN", "starting_structure": "a calculated one from the Materials Project"}, "ground_state": {"method": "r²SCAN", "program": "our DFT code", "energy_above_hull_meV_per_atom": 35, "magnetic_order_without_4f_moments": "none"}, "notes_on_the_results": {"notes": ["The rest of the states lies in shells that aren't named, such as most elements' outer s, or in no orbital, as between the atoms. At the conduction-band bottom it is so large that the named shells are a poor description. Most metals' empty p shells aren't projected on, so their neighbours' counts and shares take in part of that weight.", "The remaining notes are on the crystal's structure and ground state.", "The crystal lies 35 meV per atom above another structure of this formula, a measured one (COD 9001650) in space group P2_1/c."]}, "run_times": {"this_property": ["Our DFT code, r²SCAN single point with density of states (18 atoms, 4×4×4 k-mesh, 9×9×9 k-mesh for the density of states): 23 s on 16 vCPUs (AMD EPYC)."]}}